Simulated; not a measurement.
{"formula": "Ba3GaSn2O9", "space_group": "P-3m1", "property": "Mössbauer parameters", "of": {"nucleus": "119Sn"}, "method": {"name": "r²SCAN", "program": "dft", "known_error": "In our tests its isomer shifts missed 27 measured ones by 0.12 mm/s on average, and its splittings were typically a quarter off, and too large for tin(II)."}, "notes": ["The parameters are for atoms at rest. Velocities are for the γ ray of 23.87 keV. The splitting has the sign of eQVzz, for the excited level's tabulated quadrupole moment Q of −132 mb (Stone, IAEA, INDC(NDS)-0833, 2021).", "The hyperfine field rests on the calculated magnetic order, leaves out its orbital and dipolar parts, and isn't given as a value. At Sb in Pd₂MnSb it was 15% too large (Phys. Rev. C 13, OSTI 7362589).", "The isomer shift is against CaSnO₃ or SnO₂, from the density at the nucleus by a straight line that is fitted to the measured shifts of 27 sites. How well it ranks similar crystals hasn't been tested.", "Spin–orbit coupling is left out, which can move the gradients at and beside Sn. In our tests it moved some heavy elements' by next to nothing, and Bi's in Bi₂Se₃ by over half.", "The gradients are those of the magnetic state, whose order, uneven filling of the orbitals or slight distortion can give a site a gradient or an asymmetry that the structure's symmetry forbids.", "The remaining notes are on the crystal's structure and ground state.", "r²SCAN can give a metal moments that are too large, or that the real one lacks, and can choose the wrong order."], "caution": "The crystal's structure or ground state is in some doubt; see the notes after the results.", "structure": {"cell": {"a": 5.784, "c": 7.102}, "sites": [["Ba", "1a", 0, 0, 0], ["Ba", "2d", "1/3", "2/3", 0.3375], ["Ga", "1b", 0, 0, 0.5], ["Sn", "2d", "1/3", "2/3", 0.8294], ["O", "3e", 0.5, 0, 0], ["O", "6i", 0.1639, 0.8361, 0.6633]], "relaxed_in": "r²SCAN", "starting_structure": "a calculated one from the Alexandria database"}, "values": {"sites": {"Sn": {"isomer_shift_mm_per_s": 0.06, "quadrupole_splitting_mm_per_s": 0.01, "Vzz_1e21_V_per_m2": -0.148, "asymmetry": 0, "Vzz_axis": "along c", "contact_hyperfine_field_T": null}}}, "ground_state": {"method": "r²SCAN", "program": "dft", "energy_above_hull_meV_per_atom": 78, "magnetic_order": "ferromagnetic", "kind_of_order_is_decided_in_this_method": false}, "notes_on_the_results": {"notes": ["At Sn the calculation gives a contact hyperfine field of −7.7 T, counted as positive along the crystal's net spin moment.", "By Löwdin's projections, Sn's valence shell holds 0.75 s and 1.50 p electrons, of which the p orbital along the axis of Vzz holds 0.50 electrons, and the two across it 0.50 each on average. These counts move charge from anions to cations, so they compare only between sites with like neighbours, and to about 0.03 electron. In our tests an imbalance of under 0.2 electron followed the gradient poorly. In a few test crystals an s electron was worth about +3.6 mm/s of shift, and a p electron −0.4.", "The remaining notes are on the crystal's structure and ground state.", "The magnetic order is undecided, since a rougher run with opposed spins, which are slight within the atomic spheres, ended near or below parallel spins and wasn't followed up.", "The ground state's Fermi level lies about 0.2 eV below a gap of about 1.9 eV, with 1 hole between them for every 15 atoms. The crystal's carriers and moments are those of holes in its anions' p bands. A functional without exact exchange spreads such holes too far, and so can a hybrid on the same symmetric structure. A real crystal would probably trap them, on single anions or in bonds between two, and not be a magnetic metal."]}, "run_times": {"this_property": ["r²SCAN single point with electric field gradients, 2 runs (15 atoms, spin-polarised): 30 s (525 k-points) and 39 s (972 k-points) on 16 vCPUs (AMD EPYC).", "r²SCAN single point (15 atoms, 525 k-points, spin-polarised): 33 s on 16 vCPUs (AMD EPYC).", "Together these used 27 vCPU-minutes."]}}